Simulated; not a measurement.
{"formula": "Ba4SrH10", "space_group": "R-3m", "property": "relaxed structure and formation energy", "method": {"name": "r²SCAN", "program": "dft", "known_error": "On compounds other than oxides and halides in our tests, it missed measured formation enthalpies by 0.06 eV per atom and volumes by 1.6% on average. Its competing phases and elements may have used any of our builds. Put on one zero, their energies agreed within 0.13 meV per atom in nine of ten, but about one magnetic run in fifty ended in another state."}, "notes": ["A learned potential took the relaxation's first steps, and DFT finished it. No distortion of lower symmetry was looked for, except any that an order of spins or orbitals brings, so the crystal may be unstable against one.", "The hull is built from a list of measured and predicted phases of these elements, in the same method. Most of those were relaxed by a learned potential and then loosely by DFT, which in a few left the potential's cell as it was.", "The formation energy leaves out zero-point energy, which matters with so much hydrogen.", "A label such as Ba1 counts that element's sites, in the structure's order.", "The formation energy is relative to bcc Ba, fcc Sr (ferromagnetic in r²SCAN, unlike the real metal; the moments lower that metal by about 8 meV per Sr atom) and H₂ molecules.", "Our list of phases has no other structure of this formula, so none was compared.", "The gap in r²SCAN is typically 20 to 30% too narrow, by our tests."], "structure": {"cell": {"a": 4.416, "c": 54.015}, "sites": [["Ba", "6c", 0, 0, 0.2008], ["Ba", "6c", 0, 0, 0.3976], ["Sr", "3a", 0, 0, 0], ["H", "6c", 0, 0, 0.0467], ["H", "6c", 0, 0, 0.15], ["H", "6c", 0, 0, 0.2517], ["H", "6c", 0, 0, 0.3473], ["H", "6c", 0, 0, 0.4485]], "relaxed_in": "r²SCAN", "before_relaxation": {"source": "a calculated one from the Alexandria database", "space_group": "R-3m", "cell": {"a": 4.402, "c": 53.857}, "sites": [["Ba", "6c", 0, 0, 0.2008], ["Ba", "6c", 0, 0, 0.3975], ["Sr", "3a", 0, 0, 0], ["H", "6c", 0, 0, 0.0466], ["H", "6c", 0, 0, 0.15], ["H", "6c", 0, 0, 0.2517], ["H", "6c", 0, 0, 0.3471], ["H", "6c", 0, 0, 0.4484]]}}, "values": {"formation_energy_eV_per_atom": -0.596, "energy_above_hull_meV_per_atom": 46, "cohesive_energy_eV_per_atom": 2.82, "band_gap_eV": 1.47, "gap_is_direct": false, "least_direct_gap_eV": 2.38, "density_g_per_cm3": 3.53, "volume_Å3_per_atom": 20.27, "magnetic_order": "none", "dimensions_of_bonding": 3, "is_polar": false, "nearest_neighbours_Å": {"Sr–H": 2.52, "Ba–H": 2.72}, "neighbours": {"Ba1 and Ba2": "8 H at 2.72 to 2.75 Å [BaH₈ cube]", "Sr": "8 H (2 at 2.52 and 6 at 2.66 Å) [SrH₈ cube]", "H1": "1 Sr at 2.52 Å and 3 Ba at 2.72 Å", "H2, H3 and H5": "4 Ba at 2.72 to 2.75 Å", "H4": "3 Sr at 2.66 Å and 1 Ba at 2.72 Å"}, "lowest_mixture_of_other_formulas": [{"formula": "BaH2", "space_group": "Pnma", "share_of_atoms": 0.8, "formation_energy_eV_per_atom": -0.637, "structure_is_from": "the Materials Project"}, {"formula": "SrH2", "space_group": "Pnma", "share_of_atoms": 0.2, "formation_energy_eV_per_atom": -0.661, "structure_is_from": "the Materials Project"}], "energy_above_that_mixture_meV_per_atom": 46}, "notes_on_the_results": {"notes": ["Through its 8 H, Ba1 shares edges with 12 Ba. Through its 8 H, Ba2 shares edges with 9 Ba and 3 Sr. Through its 8 H, Sr shares edges with 6 Ba and 6 Sr.", "The relaxed crystal is itself among the listed phases, one from Alexandria.", "No moments survive from a start with parallel spins.", "The band gap is indirect, from Γ to the zone-boundary point k = (0, 0.5, 1). The least direct gap lies at the zone-boundary point k = (0, 0.5, 1). Here k is in the reciprocal axes of the conventional cell."]}, "run_times": {"relaxation_and_ground_state": ["The learned potential PET-MAD, first guess at the structure, which DFT may not use (15 atoms): 14 s on 4 vCPUs (AMD EPYC).", "r²SCAN single point, 2 runs (15 atoms): 5 s (169 k-points) and 9 s (49 k-points, spin-polarised) on 4 vCPUs.", "r²SCAN relaxation (15 atoms, 49 k-points, 5 steps): 5 s on 4 vCPUs (AMD EPYC).", "r²SCAN single point with band energies, 2 runs (15 atoms, 25 k-points): 6 s (bands at 8 k-points) and 11 s (bands at 29 k-points) on 4 vCPUs (Intel Xeon).", "Together these used 3.3 vCPU-minutes."]}}